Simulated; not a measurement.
{"formula": "AsS2", "space_group": "C2", "property": "second-order optical susceptibility", "method": {"name": "r²SCAN perturbation theory to third order, for the electrons at low frequency with the ions held, on the structure from r²SCAN+rVV10", "program": "The DFT code, with our own scripts for the figures over directions", "known_error": "In our tests on 17 crystals with gaps over 1.5 eV in r²SCAN, a main entry was typically 15% from the one measured with infrared light and at worst 3 times it, in NaNO₂, and small entries were far rougher."}, "notes": ["The response has local fields but no excitons, and keeps r²SCAN's own gap, which is about 2.0 eV on its k-mesh, though a mesh can miss the band edges.", "d is half of χ⁽²⁾, in Voigt's notation with x along a, y along b and z normal to both. Symmetry, and Kleinman's at low frequency, gives the entries that aren't listed, and all change sign in the inverted crystal.", "A powder's d is Kurtz and Perry's root mean square over orientations, which ignores phase matching. The largest d is a size, without its sign.", "The remaining notes are on the crystal's structure and ground state.", "The gap in r²SCAN+rVV10 is typically 20 to 30% too narrow, by our tests."], "structure": {"cell": {"a": 14.36, "b": 4.114, "c": 11.344, "beta": 122.79}, "sites": [["As", "4c", 0.1321, 0, 0.4415], ["As", "4c", 0.1837, 0.9013, 0.0598], ["S", "4c", 0.031, 0.2404, 0.9368], ["S", "4c", 0.0848, 0.3411, 0.5635], ["S", "4c", 0.1711, 0.7656, 0.8589], ["S", "4c", 0.207, 0.3655, 0.3583]], "relaxed_in": "r²SCAN+rVV10", "starting_structure": "a calculated one from the Open Quantum Materials Database"}, "values": {"powder_d_pm_per_V": 33.0, "largest_d_with_pump_and_harmonic_polarised_alike_pm_per_V": 77.1, "light_polarised_for_that_d": "along b", "d_pm_per_V": {"d22": -77.1, "d16": 19.5, "d14": -4.41, "d23": -3.08}, "refractive_indices_for_light_polarised": {"along z": 2.283, "along b": 2.723, "along a": 3.003}, "miller_ratio_pm_per_V": 0.138}, "ground_state": {"method": "r²SCAN+rVV10", "program": "dft", "energy_above_hull_meV_per_atom": 16, "magnetic_order": "none"}, "notes_on_the_results": {"notes": ["Miller's ratio is the powder's d over the cube of the mean linear susceptibility. The run bounds its own numerical error at 0.07 pm/V in an entry of d."]}, "run_times": {"this_property": ["r²SCAN DFPT Raman tensors and χ⁽²⁾ with their ground state (12 atoms, 72 k-points, 324-point k-mesh for the density and further k-points of its own for the field's response): 3.2 min on 16 vCPUs (AMD EPYC)."]}}